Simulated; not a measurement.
{"formula": "C9H13N3O", "space_group": "P-1", "property": "relaxed structure and formation energy", "method": {"name": "r²SCAN+rVV10", "program": "dft", "known_error": "On molecular and organic crystals with hydrogen in our tests, none with a Hubbard U, it put 14 formation energies 0.1 eV per atom below their measured enthalpies, and made volumes 5% too small, on average. Its competing phases and elements may have used any of our builds. Put on one zero, their energies agreed within 0.13 meV per atom in nine of ten, but about one magnetic run in fifty ended in another state."}, "notes": ["The hull is built from a list of measured and predicted phases of these elements, in the same method. Most of those were relaxed by a learned potential and then loosely by DFT, which in a few left the potential's cell as it was.", "The formation energy leaves out zero-point energy, which matters with so much hydrogen, and in our tests those of compounds rich in N–H bonds lay 0.06 to 0.19 eV per atom below their measured enthalpies.", "The cohesive energy is relative to free atoms, and not to free molecules.", "An organic compound can lie far above the hull and still keep, since its bonds change only over high barriers.", "The groups are judged by their atoms' distances, and leave out bonds to metals.", "A label such as C1 counts that element's sites, in the structure's order.", "The formation energy is relative to graphite, H₂ molecules, O₂ molecules and N₂ molecules.", "Our list of phases has no other structure of this formula, so none was compared.", "In a crystal of molecules, the gap in r²SCAN+rVV10 was typically 35 to 45% narrower than by G₀W₀ in our tests."], "values": {"formation_energy_eV_per_atom": -0.151, "energy_above_hull_meV_per_atom": 167, "cohesive_energy_eV_per_atom": 4.65, "band_gap_eV": 3.36, "gap_is_direct": true, "least_direct_gap_eV": 3.36, "density_g_per_cm3": 1.35, "volume_Å3_per_atom": 8.51, "magnetic_order": "none", "covalent_groups_of_non_metals_per_formula_unit": {"C9H13N3O": 1}, "dimensions_of_bonding": 0, "is_polar": false, "nearest_neighbours_Å": {"H–N": 1.01, "C–H": 1.08, "C–O": 1.25, "C–N": 1.33, "C–C": 1.38}, "neighbours": {"C1": "1 O at 1.25 Å, 1 N at 1.33 Å (O–C–N 123°) and 1 C at 1.52 Å", "C2": "2 H at 1.09 and 1.10 Å (106° apart), 1 N at 1.44 Å and 1 C at 1.52 Å (N–C–C 114°)", "C3": "1 N at 1.39 Å and 2 C at 1.40 Å", "C4": "3 H (2 at 1.09 and 1 at 1.10 Å) and 1 C at 1.50 Å", "C5, C6, C7 and C9": "1 H at 1.08 to 1.09 Å and 2 C at 1.38 to 1.40 Å (C–C–C 120 to 122°)", "C8": "3 C (1 at 1.39, 1 at 1.40 and 1 at 1.50 Å)", "H1": "1 N at 1.01 Å, facing 1 O at 1.97 Å (N–H···O 171°)", "H2, H3, H4, H5, H7, H8, H10, H11 and H12": "1 C at 1.08 to 1.10 Å", "H6 and H13": "1 N at 1.02 Å, facing 1 O at 2.04 to 2.12 Å (N–H···O 147 to 153°)", "H9": "1 N at 1.02 Å, facing 1 N at 2.14 Å (N–H···N 139°)", "O": "1 C at 1.25 Å", "N1": "1 H at 1.01 Å and 2 C at 1.39 and 1.44 Å (C–N–C 121°)", "N2": "1 H at 1.02 Å, 1 C at 1.33 Å and 1 N at 1.41 Å (C–N–N 122°)", "N3": "2 H at 1.02 Å (109° apart) and 1 N at 1.41 Å"}, "lowest_mixture_of_other_formulas": [{"formula": "C", "share_of_atoms": 0.327}, {"formula": "NH3", "space_group": "P2_13", "share_of_atoms": 0.308, "formation_energy_eV_per_atom": -0.365, "structure_is_from": "the Materials Project"}, {"formula": "NH3·H2O", "space_group": "Pbca", "share_of_atoms": 0.269, "formation_energy_eV_per_atom": -0.675}, {"formula": "CH4", "space_group": "I-43m", "share_of_atoms": 0.096, "formation_energy_eV_per_atom": -0.258, "structure_is_from": "the Materials Project"}], "energy_above_that_mixture_meV_per_atom": 167}, "structure": {"cell": {"a": 5.138, "b": 5.87, "c": 14.831, "alpha": 88.77, "beta": 84.01, "gamma": 83.89}, "sites": [["C", "2i", 0.005, 0.3459, 0.3949], ["C", "2i", 0.1247, 0.542, 0.3436], ["C", "2i", 0.222, 0.2449, 0.7365], ["C", "2i", 0.2247, 0.818, 0.0603], ["C", "2i", 0.2471, 0.4303, 0.7915], ["C", "2i", 0.3787, 0.0385, 0.7498], ["C", "2i", 0.4244, 0.4087, 0.8568], ["C", "2i", 0.417, 0.7945, 0.1303], ["C", "2i", 0.445, 0.979, 0.1853], ["H", "2i", -0.001, 0.1097, 0.6488], ["H", "2i", 0.0411, 0.917, 0.0863], ["H", "2i", 0.1305, 0.5933, 0.7837], ["H", "2i", 0.1763, 0.6511, 0.0402], ["H", "2i", 0.2231, 0.4733, 0.2792], ["H", "2i", 0.2393, 0.8954, 0.4982], ["H", "2i", 0.2804, 0.5918, 0.3815], ["H", "2i", 0.3028, 0.9064, -0.0008], ["H", "2i", 0.3307, 0.444, 0.5677], ["H", "2i", 0.3227, 0.1397, 0.1778], ["H", "2i", 0.3656, 0.8932, 0.7071], ["H", "2i", 0.4402, 0.5559, 0.8982], ["H", "2i", 0.5044, 0.8342, 0.5531], ["O", "2i", 0.1332, 0.1557, 0.403], ["N", "2i", 0.0589, 0.2597, 0.6672], ["N", "2i", 0.244, 0.6087, 0.5699], ["N", "2i", 0.3767, 0.7671, 0.515]], "relaxed_in": "r²SCAN+rVV10", "before_relaxation": {"source": "a measured one from the Crystallography Open Database", "space_group": "P-1", "cell": {"a": 5.148, "b": 5.926, "c": 15.476, "alpha": 87, "beta": 84.28, "gamma": 82.85}, "sites": [["C", "2i", 0.0037, 0.3464, 0.3946], ["C", "2i", 0.1217, 0.5443, 0.3455], ["C", "2i", 0.2269, 0.245, 0.7357], ["C", "2i", 0.2376, 0.8132, 0.0621], ["C", "2i", 0.2423, 0.4294, 0.7869], ["C", "2i", 0.3876, 0.0413, 0.7519], ["C", "2i", 0.4143, 0.4085, 0.8519], ["C", "2i", 0.4252, 0.792, 0.1319], ["C", "2i", 0.4427, 0.9751, 0.1834], ["H", "2i", 0.015, 0.131, 0.6539], ["H", "2i", 0.065, 0.878, 0.084], ["H", "2i", 0.137, 0.576, 0.7765], ["H", "2i", 0.21, 0.655, 0.04], ["H", "2i", 0.213, 0.484, 0.2916], ["H", "2i", 0.25, 0.875, 0.497], ["H", "2i", 0.257, 0.592, 0.3797], ["H", "2i", 0.301, 0.895, 0.0098], ["H", "2i", 0.315, 0.462, 0.5657], ["H", "2i", 0.333, 0.117, 0.1751], ["H", "2i", 0.384, 0.909, 0.7152], ["H", "2i", 0.419, 0.543, 0.8869], ["H", "2i", 0.469, 0.833, 0.5515], ["O", "2i", 0.13, 0.1541, 0.3993], ["N", "2i", 0.0681, 0.2587, 0.6668], ["N", "2i", 0.2396, 0.6048, 0.5679], ["N", "2i", 0.3728, 0.7665, 0.5155]]}}, "measured": ["Measured at 100 K: a = 5.148 Å, b = 5.926 Å, c = 15.476 Å, α = 87.00°, β = 84.28° and γ = 82.85° (Fun et al., Acta Crystallographica E, 2009; COD 2223156). The relaxed volume is 5.0% smaller. In the measured cell, the relaxed fractional coordinates put every atom but H within 0.10 Å of its measured place, and every H within 0.25 Å. A measured place of H is often rough, above all where it was found with X-rays, which hardly see H and put it too near the atom that it is bonded to."], "notes_on_the_results": {"notes": ["DFT reaches this structure both by itself and after a learned potential has taken the relaxation's first steps. No distortion of lower symmetry was looked for, except any that an order of spins or orbitals brings, so the crystal may be unstable against one.", "Its volume ends 5% smaller than in the measured structure from which it began. The calculation leaves out thermal and zero-point expansion.", "The strongest bonds, judged by their lengths, form separate C₉H₁₃ON₃ groups, and the shortest contact between those is H–O at 1.97 Å. Between atoms other than H it is O–N at 2.97 Å.", "No moments survive from a start with parallel spins.", "The band gap is direct, at the zone-boundary point k = (0, 0, 0.5). The conduction bands are as low at Γ, to within 0.01 eV. Here k is in the reciprocal axes of the conventional cell."]}, "run_times": {"relaxation_and_ground_state": ["The learned potential PET-MAD, first guess at the structure, which DFT may not use (52 atoms): 32 s on 4 vCPUs (AMD EPYC).", "r²SCAN+rVV10 single point, 2 runs (52 atoms, 24 k-points, spin-polarised): 10 to 13 s each on 16 vCPUs (AMD EPYC).", "r²SCAN+rVV10 relaxation, 4 runs (52 atoms): from 12 s (24 k-points, 2 steps) to 44 s (24 k-points, 17 steps) on 16 vCPUs (AMD EPYC), summing to 97 s.", "r²SCAN+rVV10 single point with band energies, 2 runs (52 atoms, 24 k-points): 9 s (bands at 14 k-points) and 17 s (bands at 82 k-points) on 16 vCPUs (Intel Xeon).", "Together these used 41 vCPU-minutes."]}}